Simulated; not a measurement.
{"formula": "C16H17N", "space_group": "P2_1", "property": "refractive index and optical absorption", "method": {"name": "r²SCAN+rVV10 by independent particles, moved to HSE06's gap, without excitons, local fields, phonons or spin–orbit coupling", "program": "dft", "known_error": "In our tests on three crystals of molecules or rare-gas atoms the refractive index was 6 to 9% too high, partly because their relaxed cells are denser than the measured ones."}, "notes": ["Local fields, which are strong in a molecule or a molecular ion, would lower the index most along its bonds, and can halve the birefringence.", "The onsets rest on HSE06's gap, which is too narrow in such crystals, and leave out excitons, which lower a real edge and so take back much of that error, or reverse it. In our two tests, that gap lay 0.3 and 0.4 eV above the measured edge of absorption.", "Coordinates of k are in the reciprocal axes of the conventional cell.", "The remaining notes are on the crystal's structure and ground state.", "In a crystal of molecules, the gap in r²SCAN+rVV10 was typically 35 to 45% narrower than by G₀W₀ in our tests."], "structure": {"cell": {"a": 7.633, "b": 8.63, "c": 9.474, "beta": 98.39}, "sites": [["C", "2a", 0.004, 0, 0.3395], ["C", "2a", 0.034, 0.8185, 0.6941], ["C", "2a", 0.1172, 0.2577, 0.3863], ["C", "2a", 0.1389, 0.0978, 0.4027], ["C", "2a", 0.1463, 0.5609, 0.7421], ["C", "2a", 0.1656, 0.7202, 0.76], ["C", "2a", 0.1899, 0.1858, 0.9157], ["C", "2a", 0.2451, 0.1041, 0.0407], ["C", "2a", 0.2832, 0.1734, 0.8003], ["C", "2a", 0.2814, 0.6374, 0.2854], ["C", "2a", 0.3065, 0.03, 0.4749], ["C", "2a", 0.3953, 0.0108, 0.0497], ["C", "2a", 0.4334, 0.0802, 0.8088], ["C", "2a", 0.4643, 0.5626, 0.3154], ["C", "2a", 0.4781, 0.0652, 0.4231], ["C", "2a", 0.489, 0.9995, 0.9351], ["H", "2a", 0.0193, 0.8756, 0.3529], ["H", "2a", 0.0495, 0.9428, 0.706], ["H", "2a", 0.0733, 0.259, 0.9079], ["H", "2a", 0.1714, 0.1127, 0.1297], ["H", "2a", 0.2207, 0.3336, 0.4371], ["H", "2a", 0.2103, 0.622, 0.3767], ["H", "2a", 0.2032, 0.5853, 0.1918], ["H", "2a", 0.2486, 0.484, 0.793], ["H", "2a", 0.2389, 0.2345, 0.7016], ["H", "2a", 0.282, 0.7675, 0.825], ["H", "2a", 0.2964, 0.9134, 0.517], ["H", "2a", 0.2942, 0.7613, 0.2661], ["H", "2a", 0.3957, 0.4244, 0.0573], ["H", "2a", 0.4386, 0.9447, 0.1459], ["H", "2a", 0.4253, 0.472, 0.5714], ["H", "2a", 0.4462, 0.4372, 0.3319], ["H", "2a", 0.4784, 0.1463, 0.3355], ["N", "2a", 0.4383, 0.1315, 0.5555]], "relaxed_in": "r²SCAN+rVV10", "starting_structure": "a measured one from the Crystallography Open Database"}, "values": {"refractive_index_at_long_wavelengths": 1.73, "electronic_permittivity": 2.98, "refractive_index_at_589_nm": 1.76, "refractive_index_at_589_nm_by_polarisation": {"at 21° from c": 1.71, "along b": 1.75, "at 29° from a": 1.82}, "birefringence_at_long_wavelengths": 0.098, "birefringence_at_589_nm": 0.11, "abbe_number": 27, "onset_of_direct_absorption_at_1_per_μm_eV": 5.04, "onset_above_band_gap_eV": 0.06, "onset_of_direct_absorption_at_10_per_μm_eV": 5.27, "direct_absorption_at_589_nm_per_μm": 0, "efficiency_of_an_ideal_solar_cell_0.5_μm_thick_by_direct_absorption_percent": 0.0}, "ground_state": {"method": "r²SCAN+rVV10", "program": "dft", "energy_above_hull_meV_per_atom": 169, "magnetic_order": "none"}, "notes_on_the_results": {"notes": ["Every transition is moved up by 0.87 eV, which makes the least direct gap 4.98 eV, as in HSE06. That is also its band gap.", "The transition across r²SCAN+rVV10's least direct gap, at the zone-boundary point k = (0.5, 0, 0), is weak: its Kane energy 2|p|²/m is 0.14 eV, as a mean over polarisations. The first transition at that point whose mean Kane energy is 1 eV or more lies 0.42 eV higher.", "Some polarisation reaches 1 per μm at 5.00 eV, and at 5.35 eV all of them do, a spread of 0.34 eV. The first polarisation lies at 4° from a and the last at 15° from c, 63° apart.", "Up to 12 eV, the mean ε₂, smoothed by 0.1 eV, has peaks of 7.6 at 6.1 eV and 1.0 at 8.2 eV.", "The remaining notes are on the crystal's structure and ground state.", "Its volume ends 6% smaller than in the measured structure from which it began. The calculation leaves out thermal and zero-point expansion."]}, "run_times": {"this_property": ["HSE06 single point with band energies (68 atoms, 12 k-points, bands at 6 k-points): 43 s on 16 vCPUs (AMD EPYC).", "r²SCAN+rVV10 single point with independent-particle optics (68 atoms, 36 k-points, 242 bands, k·p interpolation between the k-points): 55 s on 16 vCPUs (AMD EPYC).", "r²SCAN+rVV10 single point with independent-particle optics (68 atoms, 36 k-points, 1 k-point for the optics, 100 empty bands): 32 s on 16 vCPUs (AMD EPYC).", "Together these used 35 vCPU-minutes."]}}